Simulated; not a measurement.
{"formula": "VSeCl", "space_group": "C2/m", "property": "Bader charges", "method": {"name": "r²SCAN+rVV10, with Bader's analysis of the density", "program": "our DFT code", "known_error": "In our tests on over 100 crystals, our DFT code's and VASP's mean charges of an element differed by 0.01 e in the median, and by about 0.3 e at most, in perchlorates, where our DFT code's match a calculation with all the electrons."}, "notes": ["A Bader charge is not an oxidation state: in a salt it's usually smaller, and in an alloy it also counts how the atoms share the space.", "Our own script averages the atoms' charges, and gives any maximum of the density on a bond between two like atoms of a non-metal or metalloid to those atoms.", "The remaining notes are on the crystal's structure and ground state.", "Without a U, the gap in r²SCAN+rVV10 of a compound with moments on an open d shell can be several times too narrow.", "r²SCAN+rVV10 can choose the wrong magnetic order, or give one to a crystal that really has none."], "structure": {"cell": {"a": 13.131, "b": 3.564, "c": 5.971, "beta": 112.65}, "sites": [["V", "4i", 0.2475, 0, 0.2841], ["Se", "4i", 0.3819, 0, 0.6956], ["Cl", "4i", 0.1465, 0, 0.828]], "relaxed_in": "r²SCAN+rVV10", "starting_structure": "a calculated one from the Open Quantum Materials Database"}, "values": {"mean_charges_e": {"V": 1.45, "Se": -0.78, "Cl": -0.67}, "mean_basin_volumes_Å3": {"V": 10.1, "Se": 29.8, "Cl": 24.6}}, "ground_state": {"method": "r²SCAN+rVV10", "program": "our DFT code", "energy_above_hull_meV_per_atom": 0, "magnetic_order": "ferromagnetic"}, "run_times": {"this_property": ["Our DFT code, r²SCAN+rVV10 single point with Bader charges (6 atoms, 392 k-points, spin-polarised): 21 s on 16 vCPUs (Intel Xeon)."]}}